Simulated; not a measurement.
{"formula": "CrRhPt", "space_group": "I4mm", "property": "orbital make-up of the electronic states", "method": {"name": "r²SCAN, with Löwdin's projections of the states", "program": "our DFT code", "known_error": "In our tests on 61 crystals, our DFT code and VASP agreed within 0.05 eV on a centre and 1 point on a share nine times in ten, but another choice of orbitals often changes a share by 10 to 60% of itself, and typically moves a centre by 0.1 eV, or by 0.3 for an early metal's d and 0.7 for a metal's p."}, "notes": ["Our DFT code projects the states on free atoms' orbitals, made orthogonal by Löwdin's method, and our own script averages over energy, so counts and shares are approximate.", "A shell's centre is the mean energy of the middle 80% of its filled states, over all its element's atoms, and its marks are the means around their 10% and 90% points. Its count includes its share of the bonds, so a formally empty shell has one too.", "Energies are from the Fermi level, and states are counted down to −12 eV, or −17 for Cr 3d. A shell may have gaps between its marks, so its centre is a mean and needn't be a level. Weight in a distant band can pull a mark far out, and the centre too.", "Densities of states are of both spins, and are converged to about 5%, except beside narrow peaks and in dips. Those at the Fermi level are averaged over about 0.1 eV, so beside a steep edge they take in its tail.", "The rest of the states lies in shells that aren't named, such as most elements' outer s, or in no orbital, as between the atoms. Most metals' empty p shells aren't projected on, so their neighbours' counts and shares take in part of that weight.", "These states are calculated without spin–orbit coupling, which would split Pt 5d.", "The remaining notes are on the crystal's structure and ground state.", "r²SCAN puts the magnetic metals Cr, Fe and Co too low in energy beside many of their compounds, so one that has been made can seem unstable, most of all where that element is among its competing phases.", "r²SCAN can give a metal moments that are too large, or that the real one lacks, and can choose the wrong order.", "r²SCAN's large moments on Cr made several metals' volumes over 5% too large in our tests."], "caution": "The crystal's structure or ground state is in some doubt; see the notes after the results.", "values": {"filled_shells": {"Cr 3d": {"electrons_per_atom": 4.9, "centre_eV": -2.19, "lower_mark_eV": -4.8, "upper_mark_eV": -0.6}, "Rh 4d": {"electrons_per_atom": 8.3, "centre_eV": -2.71, "lower_mark_eV": -5.1, "upper_mark_eV": -0.7}, "Pt 5d": {"electrons_per_atom": 8.9, "centre_eV": -3.8, "lower_mark_eV": -5.9, "upper_mark_eV": -1.2}}, "states_at_the_fermi_level_per_eV_per_atom": 0.61, "mean_states_per_eV_per_atom_in_ranges_from_the_fermi_level": {"−1.5 to 0 eV": 1.32, "−0.3 to 0 eV": 0.72, "0 to 0.3 eV": 0.63, "0 to 1.5 eV": 0.7}, "shares_at_the_fermi_level_percent": {"Rh 4d": 40, "Cr 3d": 30, "Pt 5d": 18, "the rest": 13}, "states_at_the_fermi_level_per_eV_per_atom_of_its_element": {"Cr 3d": 0.54, "Rh 4d": 0.73, "Pt 5d": 0.33}}, "structure": {"cell": {"a": 2.712, "c": 11.404}, "sites": [["Cr", "2a", 0, 0, 0], ["Rh", "2a", 0, 0, 0.3445], ["Pt", "2a", 0, 0, 0.664]], "relaxed_in": "r²SCAN", "starting_structure": "a calculated one from the Alexandria database"}, "ground_state": {"method": "r²SCAN", "program": "our DFT code", "energy_above_hull_meV_per_atom": 33, "magnetic_order": "antiferromagnetic"}, "notes_on_the_results": {"notes": ["Within 1.5 eV of the Fermi level the density of states, per eV and atom and averaged over about 0.1 eV, is highest (1.76) at −0.90 eV. It stays above half of that from −2.12 to −0.43 eV, which reaches beyond those 1.5 eV. Within 1.5 eV of the Fermi level it is lowest (0.49) at the upper end of that range.", "The remaining notes are on the crystal's structure and ground state.", "Another structure of this formula, one from our own calculations in space group Cmcm, lies 14 meV per atom below the crystal."]}, "run_times": {"this_property": ["Our DFT code, r²SCAN single point with density of states (6 atoms, 900 k-points, 5,508-point k-mesh for the density of states, spin-polarised): 45 s on 16 vCPUs (AMD EPYC)."]}}